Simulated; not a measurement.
{"formula": "HfNiSn", "space_group": "F-43m", "property": "Raman spectrum", "method": {"name": "harmonic modes at Γ, from force constants, Born charges and Raman tensors by perturbation theory in r²SCAN, with Placzek's formula for a powder's areas at 532 nm and 300 K, off resonance", "program": "The DFT code, with our own scripts for the modes, their symmetries and their areas", "known_error": "In our tests on 40 insulators, half of 110 measured Raman lines were met within 1.4%, and nine in ten within 7%; the line of largest area was the one that is measured strongest in 8 of 10 crystals (whose spectra we took from memory), and no efficiency was set against a measured one."}, "notes": ["Strongest means of largest area. Widths aren't calculated, and a narrow line may stand taller.", "The values leave out spin–orbit coupling.", "The remaining notes are on the crystal's structure and ground state.", "In an intermetallic compound, boride, carbide or silicide of a transition metal, the gap in r²SCAN can be too wide as well as too narrow."], "caution": "Some of these results are doubtful; see the notes after them.", "structure": {"cell": {"a": 6.077}, "sites": [["Hf", "4a", 0, 0, 0], ["Ni", "4c", 0.25, 0.25, 0.25], ["Sn", "4b", 0.5, 0.5, 0.5]], "relaxed_in": "r²SCAN", "starting_structure": "a calculated one from the Materials Project"}, "values": {"lines_allowed_by_symmetry": 2, "strongest_line_cm-1": 172, "strongest_line_percent_of_area": 74, "strongest_line_efficiency_1e-9_per_cm_per_sr": 4600, "total_efficiency_1e-9_per_cm_per_sr": 6200, "lines": [{"frequency_cm-1": 172, "symmetry": "T2", "area_percent_of_strongest": 100, "kinetic_energy_and_motion": "Sn 53%, Hf 45%"}, {"frequency_cm-1": 228, "symmetry": "T2", "area_percent_of_strongest": 35, "kinetic_energy_and_motion": "Ni 82%"}], "optical_modes_by_where_symmetry_allows_them": {"Raman and infrared": "2T2"}, "mean_electronic_permittivity": 18.42}, "ground_state": {"method": "r²SCAN", "program": "dft", "energy_above_hull_meV_per_atom": 0, "magnetic_order": "none"}, "notes_on_the_results": {"notes": ["With a least direct gap of only 1.41 eV in r²SCAN, the Raman strengths are rough, and in our test a gap of 1.2 eV gave ZnO the wrong strongest line. They grow fast as a gap narrows, so any error in the gap shows in them, and a laser of 2.33 eV that is near the real gap, or above it, gives other strengths, by resonance.", "Polar modes are given at their transverse frequencies, with only the Raman area that is scattered within about 15 cm⁻¹ of those. Their longitudinal and oblique waves scatter at other frequencies, up to 254 cm⁻¹, and are left out of the lines, the total and the shares.", "A separate calculation of its harmonic spectrum, by frozen waves, found no imaginary mode at its own wavevectors.", "The remaining notes are on the crystal's structure and ground state.", "Learned potentials relaxed some other structures of this formula and put them higher, and DFT didn't calculate them, so one may still be lower."]}, "run_times": {"this_property": ["r²SCAN DFPT Γ-point phonons, permittivity and Born charges with their ground state (3 atoms, 7×7×7 k-mesh, further k-points of its own for the field's response): 38 s on 4 vCPUs (Intel Xeon Platinum 8259CL).", "r²SCAN DFPT Raman tensors and χ⁽²⁾ with their ground state (3 atoms, 6×6×6 k-mesh, 9×9×9 k-mesh for the density and further k-points of its own for the field's response): 41 s on 16 vCPUs (AMD EPYC).", "Together these used 13 vCPU-minutes."]}}